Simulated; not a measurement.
{"formula": "CeTa3O9", "space_group": "C2/m", "property": "magnetic ground state among collinear orders", "method": {"name": "r²SCAN+U (U = 1 eV on Ce)", "program": "dft", "known_error": "On oxides and halides of Ce and uranium we have tested it on only two measured magnets, which are too few to give its error."}, "notes": ["The moments are spins alone, and a site's is that within a sphere whose radius is about 0.4 of its atom's shortest bond.", "The values with spin–orbit coupling rest on a further run, with no atom moved and the spins started along c. All the others leave it out. A small change in Ce's spin doesn't show that the coupling matters little.", "A real form can lie above another if it is made at high pressure or temperature. DFT can also misrank two forms, as r²SCAN puts rutile above anatase, and hcp Co above bcc.", "The electrons with a U may settle in several states, and this is the lowest that a search found in this cell. The moment on Ce is the spin alone, without the orbital moment, which opposes the spin and is usually larger.", "In our tests on UO₂, CeO₂ and CeF₃, the gap in r²SCAN+U was about 1 to 3 eV too narrow (against the measured gaps in Chen and Kaltsoyannis, J. Phys. Chem. C 126, 11426, 2022; Lukens et al., Chemical Science, 2023; and Itoh et al., Journal of Luminescence, 2009)."], "caution": "Some of these results are doubtful; see the notes after them.", "values": {"magnetic_order": "antiferromagnetic", "kind_of_order_is_decided_in_this_method": false, "net_moment_μB_per_formula_unit": 0.0, "site_moments_μB": {"Ce": [0.94, -0.94]}, "with_spin_orbit": {"sizes_of_spin_moments_μB": {"Ce": 0.93}}, "without_it_on_the_same_k_points": {"sizes_of_spin_moments_μB": {"Ce": 0.94}}, "list_of_orders": [{"order": "the ground state's order (spins opposed in all of the Ce–Ce pairs at 3.88 Å, all at 5.97 Å and none at 6.60 Å)", "energy_meV_per_magnetic_atom": -0.4}, {"order": "spins opposed in all of the Ce–Ce pairs at 3.88 Å, all at 5.97 Å and all at 6.60 Å", "energy_meV_per_magnetic_atom": -0.4}, {"order": "spins opposed in all of the Ce–Ce pairs at 3.88 Å, none at 5.97 Å and all at 6.60 Å", "energy_meV_per_magnetic_atom": -0.4}, {"order": "spins opposed in all of the Ce–Ce pairs at 3.88 Å, none at 5.97 Å and none at 6.60 Å", "energy_meV_per_magnetic_atom": -0.4}, {"order": "parallel spins", "energy_meV_per_magnetic_atom": 0}]}, "structure": {"cell": {"a": 12.444, "b": 7.642, "c": 6.598, "beta": 93.45}, "sites": [["Ce", "4i", 0.2402, 0, 0.5472], ["Ta", "4e", 0.25, 0.25, 0], ["Ta", "8j", 0.0319, 0.2491, 0.2623], ["O", "4i", 0.0376, 0, 0.2285], ["O", "4i", 0.2318, 0, 0.9254], ["O", "4i", 0.4331, 0, 0.7064], ["O", "8j", 0.0912, 0.2324, 0.5653], ["O", "8j", 0.0918, 0.2819, 0.9515], ["O", "8j", 0.2054, 0.2154, 0.2765]], "relaxed_in": "r²SCAN+U (U = 1 eV on Ce)", "starting_structure": "a measured one from the Crystallography Open Database"}, "ground_state": {"method": "r²SCAN+U", "program": "dft", "energy_above_hull_meV_per_atom": 7}, "notes_on_the_results": {"notes": ["By their coarse meshes of k-points, the list's energies can be several meV off.", "The lowest orders that were compared lie within 1 meV per magnetic atom of each other, so in this method the crystal would order only below about 10 K, if at all, unless other pairs of spins couple more strongly.", "The crystal lies 7 meV per atom above another structure of this formula, one built by analogy with a form of NdTa₃O₉, in space group P2_1/m.", "The magnetic order is undecided, since the lowest states are too close to rank with confidence. One of them has a net moment of 1.0 μB per formula unit, and the values are for another. Spins are opposed in all of the Ce–Ce pairs at 3.88 Å. The spins form alternating (110) layers, 3.1 to 3.4 Å apart.", "This is the lowest state found from 13 collinear starts. The list's distances and energies, per Ce, are from rougher runs with fewer k-points, on the structure relaxed from parallel spins. With the full k-points, and relaxed only where that promised a gain, this state lies 0.4 meV per Ce below parallel spins. Relaxing this order promised next to no gain, so its structure is the one to which the parallel start relaxed. The gap depends on the order: in r²SCAN+U and on the same k-points, another state, with a net moment of 1.0 μB per formula unit, has a gap that is 0.09 eV narrower. The list leaves out further states, from −0.2 up."]}}